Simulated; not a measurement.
{"material": "amorphous Ta₇₂W₂₈ oxide", "family": "optical oxide films and glasses", "design": {"base": "Ta", "second": "W", "second_percent": 28, "third": null, "third_percent": 0, "fourth": null, "fourth_percent": 0}, "nominal_atomic_percent": {"O": 72.53, "Ta": 19.78, "W": 7.69}, "method": "One cell of this glass, which learned potentials quenched from the melt and DFT then relaxed. One cell's values scatter about the glass's. Springs kept the hot anions from pairing. So fast a quench leaves more disorder than a real glass has, and the composition may really crystallise or unmix. VASP then calculated the cells in r²SCAN+rVV10 at one k-point, without spin. A cell counts as relaxed if no force is over 0.15 eV/Å. A learned potential proposes how the ions follow a strain or a field, and directions in which it slides are pinned. That can leave one cell's modulus a fifth too high. The moduli are Voigt's averages, an upper bound. Neighbours are counted within 1.32 times the cation's usual distance to its three nearest anions, and their means are over the cations. The mean bond length averages each kind of bond's median. The formation energy is from the elements' crystals and molecules, whose runs had their own cutoff and k-meshes, with no correction. The electrons' responses are plain r²SCAN's. The spectrum is of independent electrons on a finer mesh, with the empty bands raised by HSE06's shift. Tauc's line is fitted where α is 30,000 to 200,000 per cm, and no gap is given where it ends well below the cells' lowest transitions. The index is at 633 nm, from ε∞ in a finite field, with that spectrum's dispersion.", "check_against_measurements": {"summary": "Against measurements on dense films and bulk glasses of oxides and oxynitrides, this method's mean error, and its root-mean-square error in a change, were: density 1% low and 5% (45 cases); Young's modulus 18% low and 21% (29 cases); index 1% high and 3% (34 cases); dielectric constant κ 3% low and 37% (76 cases); Tauc gap 13% low and 23% (31 cases, and 1 with no value). Over amorphous materials of all sorts, they were 1% high and 2% for 50 bond lengths, and 1% high and 13% for 53 coordination numbers. No formation energy or thermal conductivity was compared.", "properties": {"density": {"bar": "met", "least_change_taken_as_resolved": "12%"}, "Young's modulus": {"bar": "missed, with an error in a change of 21% (23% among films), against a bar of 11% and 64% for predicting no change", "least_change_taken_as_resolved": "26%"}, "refractive index": {"bar": "missed, with an error in a change of 4.1% among films, against a bar of 3.5% and 19% for predicting no change", "least_change_taken_as_resolved": "7%"}, "dielectric constant κ": {"bar": "missed, with an error in a change of 37% (45% among films), against a bar of 15% and 90% for predicting no change", "least_change_taken_as_resolved": "57%"}, "Tauc gap": {"bar": "missed, with an error in a change of 23%, against a bar of 9% and 39% for predicting no change", "least_change_taken_as_resolved": "26%"}, "mean bond length": {"bar": "missed, with an error in a change of 2.7% among films, against a bar of 2% and 22% for predicting no change", "least_change_taken_as_resolved": "4%"}, "mean coordination number": {"bar": "missed, with an error in a change of 13% (15% among films), against a bar of 10% and 69% for predicting no change", "least_change_taken_as_resolved": "17%"}}}, "atoms_in_the_cell": {"O": 71, "Ta": 20, "W": 7}, "density_g_per_cm3": 6.66, "mean_coordination": 5.407, "mean_bond_length_angstrom": 1.928, "formation_energy_ev_per_atom": -2.759, "static_dielectric_constant": 15.066, "refractive_index": 2.008, "tauc_gap_ev": 4.17, "electronic_dielectric_constant": 3.851, "hse06_gap_between_levels_at_gamma_ev": 3.95, "failures": ["It gave no elastic constants. They came out unstable, which this method's noise can cause."], "structure_from_the_learned_potential": {"cubic_cell_side_angstrom": 11.493, "positions_angstrom": {"O": [[11.206, 9.834, 7.591], [10.535, 9.814, 4.989], [1.643, 4.949, 4.933], [6.081, 6.198, 2.399], [3.808, 3.493, 4.69], [3.543, 7.942, 10.351], [9.966, 2.029, 10.874], [6.575, 2.014, 5.228], [10.233, 3.306, 4.477], [8.872, 8.39, 3.688], [3.72, 0.847, 5.24], [1.988, 7.893, 8.048], [1.253, 1.615, 11.476], [10.725, 6.179, 3.599], [5.232, 9.925, 0.848], [0.831, 7.838, 5.458], [8.167, 3.829, 6.068], [6.961, 10.321, 9.989], [4.78, 6.33, 8.94], [1.886, 2.626, 6.514], [4.401, 8.721, 6.996], [6.822, 7.465, 5.27], [7.368, 3.966, 0.718], [6.878, 0.262, 0.968], [5.932, 8.869, 3.091], [10.349, 3.007, 1.558], [3.837, 7.889, 1.406], [6.59, 2.903, 7.948], [9.537, 2.541, 7.852], [3.656, 2.944, 10.052], [8.169, 9.791, 6.215], [3.548, 6.421, 6.464], [5.973, 10.715, 7.665], [7.643, 10.776, 3.402], [1.399, 11.175, 3.936], [6.2, 5.582, 6.741], [1.578, 2.372, 3.835], [0.22, 0.05, 9.619], [1.346, 5.079, 7.844], [9.518, 7.037, 5.819], [0.126, 0.638, 6.102], [9.887, 10.713, 11.01], [0.868, 4.557, 2.338], [5.609, 10.39, 5.078], [8.892, 8.684, 9.132], [0.23, 8.675, 2.867], [1.665, 9.136, 11.239], [3.178, 3.319, 1.708], [10.167, 5.023, 11.069], [3.51, 8.104, 4.378], [2.728, 10.25, 1.607], [4.195, 0.972, 0.438], [11.439, 11.414, 1.399], [4.152, 0.929, 7.702], [4.078, 3.845, 7.557], [11.386, 8.27, 9.814], [7.943, 5.239, 4.141], [3.57, 5.727, 3.078], [2.616, 10.128, 6.214], [9.095, 11.032, 8.159], [9.082, 5.012, 1.911], [8.097, 2.641, 3.162], [4.062, 10.512, 10.307], [1.523, 6.117, 10.411], [5.884, 1.476, 9.924], [4.995, 0.71, 2.986], [8.282, 3.641, 9.994], [8.596, 5.399, 7.773], [6.671, 8.044, 7.932], [5.73, 3.43, 2.984], [9.059, 0.898, 5.413]], "Ta": [[5.037, 2.145, 4.245], [10.67, 7.879, 4.411], [4.568, 7.348, 2.972], [7.086, 4.636, 2.49], [5.785, 11.432, 10.916], [3.012, 2.287, 0.184], [10.358, 9.79, 9.323], [10.214, 10.925, 6.394], [10.615, 4.391, 2.951], [2.555, 8.204, 6.11], [7.512, 9.759, 8.206], [4.793, 2.427, 8.533], [7.429, 9.151, 4.559], [1.043, 10.285, 2.422], [1.759, 1.251, 5.267], [4.49, 10.757, 6.478], [2.46, 4.5, 6.667], [2.455, 4.235, 3.383], [6.083, 10.81, 2.424], [7.983, 5.953, 5.896]], "W": [[1.658, 7.696, 9.825], [8.264, 3.633, 8.204], [11.082, 0.665, 11.159], [5.217, 6.952, 7.435], [9.235, 3.772, 0.231], [8.535, 2.492, 4.857], [3.52, 9.302, 0.074]]}}, "structure_relaxed_by_dft": {"cubic_cell_side_angstrom": 11.464, "positions_angstrom": {"O": [[11.169, 9.76, 7.574], [10.513, 9.792, 4.964], [1.602, 4.931, 4.923], [6.076, 6.196, 2.347], [3.793, 3.502, 4.72], [3.546, 7.926, 10.331], [9.911, 1.997, 10.826], [6.569, 1.982, 5.213], [10.226, 3.269, 4.493], [8.849, 8.38, 3.64], [3.717, 0.859, 5.243], [1.991, 7.877, 8.039], [1.24, 1.593, 11.433], [10.679, 6.142, 3.597], [5.218, 9.919, 0.856], [0.819, 7.818, 5.44], [8.132, 3.831, 6.027], [6.921, 10.278, 9.968], [4.786, 6.316, 8.919], [1.864, 2.627, 6.521], [4.39, 8.712, 6.97], [6.746, 7.447, 5.211], [7.374, 3.9, 0.703], [6.859, 0.299, 0.976], [5.933, 8.866, 3.07], [10.349, 2.957, 1.565], [3.82, 7.888, 1.432], [6.57, 2.922, 7.923], [9.518, 2.517, 7.78], [3.64, 2.97, 10.044], [8.155, 9.757, 6.207], [3.523, 6.415, 6.446], [5.963, 10.69, 7.635], [7.638, 10.765, 3.395], [1.412, 11.151, 3.939], [6.162, 5.547, 6.687], [1.553, 2.376, 3.847], [0.227, 11.459, 9.595], [1.307, 5.101, 7.837], [9.469, 7.059, 5.79], [0.112, 0.633, 6.108], [9.862, 10.644, 11.007], [0.887, 4.565, 2.312], [5.599, 10.389, 5.04], [8.859, 8.633, 9.112], [0.226, 8.632, 2.832], [1.653, 9.085, 11.213], [3.197, 3.288, 1.745], [10.226, 4.974, 11.045], [3.502, 8.12, 4.378], [2.706, 10.259, 1.587], [4.172, 0.968, 0.427], [11.376, 11.398, 1.419], [4.141, 0.945, 7.697], [4.053, 3.869, 7.546], [11.349, 8.179, 9.815], [7.942, 5.25, 4.101], [3.579, 5.727, 3.123], [2.585, 10.135, 6.227], [9.072, 11.0, 8.167], [9.089, 4.983, 1.879], [8.099, 2.627, 3.148], [4.044, 10.492, 10.275], [1.563, 6.052, 10.427], [5.872, 1.511, 9.916], [4.944, 0.746, 2.963], [8.302, 3.694, 9.94], [8.575, 5.41, 7.726], [6.666, 8.008, 7.877], [5.741, 3.45, 3.007], [9.032, 0.852, 5.389]], "Ta": [[5.022, 2.156, 4.245], [10.639, 7.863, 4.375], [4.587, 7.343, 2.991], [7.094, 4.635, 2.456], [5.763, 11.424, 10.894], [2.991, 2.291, 0.193], [10.346, 9.716, 9.32], [10.177, 10.884, 6.39], [10.612, 4.351, 2.953], [2.532, 8.207, 6.105], [7.5, 9.734, 8.198], [4.778, 2.454, 8.525], [7.416, 9.141, 4.536], [1.026, 10.264, 2.425], [1.747, 1.243, 5.277], [4.478, 10.749, 6.457], [2.424, 4.509, 6.657], [2.46, 4.227, 3.375], [6.062, 10.816, 2.428], [7.95, 5.95, 5.865]], "W": [[1.662, 7.633, 9.818], [8.26, 3.634, 8.151], [11.052, 0.636, 11.134], [5.203, 6.933, 7.397], [9.249, 3.741, 0.218], [8.524, 2.465, 4.847], [3.512, 9.284, 0.092]]}}, "run_times": ["melt and quench on the learned potential PET-MAD-S 1.6 (with VASP's single points, to correct its pressure), 6 runs (98 to 102 atoms): 3,815 to 9,985 s each on 4 vCPUs (Intel Xeon).", "r²SCAN+rVV10 relaxation in VASP, 6 runs (98 to 102 atoms): 519 to 2,400 s each on 16 vCPUs (AMD EPYC, Intel Xeon).", "r²SCAN response to a field in VASP, 4 runs (98 to 102 atoms): 2,667 to 5,368 s each on 16 vCPUs (AMD EPYC).", "r²SCAN+rVV10 force constants in VASP, 4 runs (98 to 102 atoms): 588 to 1,049 s each on 16 vCPUs (AMD EPYC, Intel Xeon).", "r²SCAN+rVV10 elastic constants in VASP, 4 runs (102 atoms): 1,144 to 2,195 s each on 16 vCPUs (AMD EPYC).", "HSE06 levels in VASP, 4 runs (98 to 102 atoms): 223 to 434 s each on 16 vCPUs (AMD EPYC).", "r²SCAN optical spectrum in VASP, 4 runs (98 to 102 atoms): 637 to 1,259 s each on 16 vCPUs (AMD EPYC, Intel Xeon).", "r²SCAN response to a field in VASP (again, by damped steps, as the Born charges had missed their sum rule), 3 runs (98 to 102 atoms): 3,256 to 6,485 s each on 16 vCPUs (AMD EPYC).", "r²SCAN+rVV10 elastic constants in VASP, with no result, 2 runs: 1,389 to 1,512 s each on 16 vCPUs (AMD EPYC)."]}